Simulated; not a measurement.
{"formula": "Pr3Al4Si6", "space_group": "P-3m1", "property": "orbital make-up of the electronic states", "method": {"name": "r²SCAN, with Löwdin's projections of the states", "program": "our DFT code", "known_error": "In our tests on 61 crystals, our DFT code and VASP agreed within 0.05 eV on a centre and 1 point on a share nine times in ten, but another choice of orbitals often changes a share by 10 to 60% of itself, and typically moves a centre by 0.1 eV, or by 0.3 for an early metal's d and 0.7 for a metal's p."}, "notes": ["Our DFT code projects the states on free atoms' orbitals, made orthogonal by Löwdin's method, and our own script averages over energy, so counts and shares are approximate.", "A shell's centre is the mean energy of the middle 80% of its filled states, over all its element's atoms, and its marks are the means around their 10% and 90% points. Its count includes its share of the bonds, so a formally empty shell has one too.", "Energies are from the Fermi level, and states are counted down to −17 eV. A shell may have gaps between its marks, so its centre is a mean and needn't be a level. Weight in a distant band can pull a mark far out, and the centre too.", "Densities of states are of both spins, and are converged to about 5%, except beside narrow peaks and in dips. Those at the Fermi level are averaged over about 0.1 eV, so beside a steep edge they take in its tail.", "The rest of the states lies in shells that aren't named, such as most elements' outer s, or in no orbital, as between the atoms. Most metals' empty p shells aren't projected on, so their neighbours' counts and shares take in part of that weight.", "The d shell of Pr is wide enough to take in part of the neighbours' states, so its weight in the filled states and at the Fermi level can be too high.", "The remaining notes are on the crystal's structure and ground state.", "Pr is calculated as trivalent, with its 4f electrons held in the core, so their moment and levels are left out. Its PAW file is pslibrary's, regenerated with an added f projector that was set by agreement with VASP."], "values": {"filled_shells": {"Pr 5d": {"electrons_per_atom": 2.3, "centre_eV": -2.69, "lower_mark_eV": -7.5, "upper_mark_eV": -0.5}, "Al 3p": {"electrons_per_atom": 1.9, "centre_eV": -4.83, "lower_mark_eV": -9.5, "upper_mark_eV": -1.9}, "Si 3p": {"electrons_per_atom": 3.0, "centre_eV": -3.47, "lower_mark_eV": -6.7, "upper_mark_eV": -1.4}}, "states_at_the_fermi_level_per_eV_per_atom": 0.29, "mean_states_per_eV_per_atom_in_ranges_from_the_fermi_level": {"−1.5 to 0 eV": 0.26, "−0.3 to 0 eV": 0.22, "0 to 0.3 eV": 0.28, "0 to 1.5 eV": 0.45}, "shares_at_the_fermi_level_percent": {"Pr 5d": 44, "Si 3p": 24, "Al 3p": 11, "the rest": 21}, "states_at_the_fermi_level_per_eV_per_atom_of_its_element": {"Pr 5d": 0.56, "Al 3p": 0.1, "Si 3p": 0.15}}, "structure": {"cell": {"a": 4.184, "c": 18.192}, "sites": [["Pr", "1a", 0, 0, 0], ["Pr", "2c", 0, 0, 0.388], ["Al", "2d", "1/3", "2/3", 0.14], ["Al", "2d", "1/3", "2/3", 0.7566], ["Si", "2d", "1/3", "2/3", 0.2793], ["Si", "2d", "1/3", "2/3", 0.503], ["Si", "2d", "1/3", "2/3", 0.8961]], "relaxed_in": "r²SCAN", "starting_structure": "a calculated one from the Materials Project"}, "ground_state": {"method": "r²SCAN", "program": "our DFT code", "energy_above_hull_meV_per_atom": 19, "magnetic_order_without_4f_moments": "none"}, "notes_on_the_results": {"notes": ["Within 1.5 eV of the Fermi level the density of states, per eV and atom and averaged over about 0.1 eV, is highest (0.72) at +1.45 eV. Within 1.5 eV of the Fermi level it is lowest (0.19) at −0.20 eV."]}, "run_times": {"this_property": ["Our DFT code, r²SCAN single point with density of states (13 atoms, 300 k-points, 1,296-point k-mesh for the density of states): 18 s on 16 vCPUs (AMD EPYC)."]}}